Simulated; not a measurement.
{"formula": "C5H5Cl2N3", "space_group": "Iba2", "property": "refractive index and optical absorption", "method": {"name": "r²SCAN+rVV10 by independent particles, moved to HSE06's gap, without excitons, local fields, phonons or spin–orbit coupling", "program": "dft", "known_error": "In our tests on three crystals of molecules or rare-gas atoms the refractive index was 6 to 9% too high, partly because their relaxed cells are denser than the measured ones."}, "notes": ["The onsets rest on HSE06's gap, which is too narrow in such crystals, and leave out excitons, which lower a real edge and so take back much of that error, or reverse it. In our two tests, that gap lay 0.3 and 0.4 eV above the measured edge of absorption.", "Coordinates of k are in the reciprocal axes of the conventional cell.", "The remaining notes are on the crystal's structure and ground state.", "In a crystal of molecules, the gap in r²SCAN+rVV10 was typically 35 to 45% narrower than by G₀W₀ in our tests."], "values": {"refractive_index_at_long_wavelengths": 1.87, "electronic_permittivity": 3.5, "refractive_index_at_589_nm": 1.94, "refractive_index_at_589_nm_by_polarisation": {"along a": 1.96, "along b": 1.92, "along c": 1.94}, "birefringence_at_long_wavelengths": 0.046, "birefringence_at_589_nm": 0.035, "abbe_number": 16, "onset_of_direct_absorption_at_1_per_μm_eV": 3.82, "onset_above_band_gap_eV": 0.16, "onset_of_direct_absorption_at_10_per_μm_eV": 3.88, "direct_absorption_at_589_nm_per_μm": 0, "efficiency_of_an_ideal_solar_cell_0.5_μm_thick_by_direct_absorption_percent": 0.2}, "structure": {"cell": {"a": 11.432, "b": 23.038, "c": 4.897}, "sites": [["C", "8c", 0.1441, 0.133, 0], ["C", "8c", 0.1719, 0.3473, 0.28], ["C", "8c", 0.179, 0.4161, 0.6291], ["C", "8c", 0.2002, 0.092, 0.1595], ["C", "8c", 0.2081, 0.164, 0.8104], ["H", "8c", 0.0278, 0.339, 0.0452], ["H", "8c", 0.0316, 0.4444, 0.8049], ["H", "8c", 0.0512, 0.1406, 0.0229], ["H", "8c", 0.1417, 0.2939, 0.9551], ["H", "8c", 0.1548, 0.4698, 0.9553], ["N", "8c", 0.1029, 0.3184, 0.1001], ["N", "8c", 0.1171, 0.4554, 0.7809], ["N", "8c", 0.1186, 0.3865, 0.4406], ["Cl", "8c", 0.1238, 0.0518, 0.3992], ["Cl", "8c", 0.1402, 0.2146, 0.6]], "relaxed_in": "r²SCAN+rVV10", "starting_structure": "a measured one from the Crystallography Open Database"}, "ground_state": {"method": "r²SCAN+rVV10", "program": "dft", "energy_above_hull_meV_per_atom": 211, "magnetic_order": "none"}, "notes_on_the_results": {"notes": ["Every transition is moved up by 0.78 eV, which makes the least direct gap 3.82 eV, as in HSE06. The band gap in HSE06 is 3.66 eV, and without phonons nothing is absorbed between the two.", "The transition across r²SCAN+rVV10's least direct gap, at a point near k = (0, 1, 0.35), is weak: its Kane energy 2|p|²/m is 0.63 eV, as a mean over polarisations (0.00 along a, 0.00 along b and 1.9 along c). The first transition at that point whose mean Kane energy is 1 eV or more lies 0.34 eV higher. But absorption is strong just above that gap, so the transition across the least direct gap doesn't describe the edge.", "Some polarisation reaches 1 per μm at 3.82 eV, and at 3.96 eV all of them do, a spread of 0.14 eV. By axis, it is first reached at 3.96 eV along a, 3.84 eV along b and 3.82 eV along c.", "Up to 11 eV, the mean ε₂, smoothed by 0.1 eV, has peaks of 4.5 at 4.1 eV, 5.8 at 5.2 eV, 4.6 at 6.5 eV and 3.4 at 8.4 eV."]}, "run_times": {"this_property": ["HSE06 single point with band energies (60 atoms, 15 k-points, bands at 7 k-points): 2.0 min on 16 vCPUs (Intel Xeon).", "r²SCAN+rVV10 single point with independent-particle optics (60 atoms, 24 k-points, 12-point k-mesh for the optics, 260 bands, k·p interpolation between the k-points): 64 s on 16 vCPUs (Intel Xeon).", "r²SCAN+rVV10 single point with independent-particle optics (60 atoms, 24 k-points, 1 k-point for the optics, 86 empty bands): 56 s on 16 vCPUs (Intel Xeon).", "Together these used 63 vCPU-minutes."]}}